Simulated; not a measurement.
{"fragment": "CH3O", "formula": "CH3O", "face": "γ-TiAl(110)", "about": "Part of a network of reactions for the thermal atomic layer deposition of TiAl on itself. The slab was cut from the crystal at rev-vdW-DF2's lattice (a = 2.808, c = 4.064 Å), and is 8.4 Å thick, with its lowest 57% of atoms held and Al outermost. Its indices are those of the usual four-atom cell, whose a is √2 times that one. In rev-vdW-DF2 it had the lowest surface energy, by only 1 to 3%, of 8 endings of 5 low-index faces that aren't polar, each in its smallest cell, at chemical potentials midway between those of the film's equilibria with its two neighbouring solids. In rev-vdW-DF2's tests of this slab with Cl, CO and an adatom, a finer k-mesh than the energies' moved an energy of adsorption by up to 0.02 eV (1.3%), a wider cell (where the site was the same) by 0.02 eV (1.4%), and more held layers by 0.09 eV (6.0%), where the percentages are of those energies' mean size. The film is taken to be this form of the crystal, though it may grow in another, or be amorphous. The clean slab has no moment in rev-vdW-DF2, but r²SCAN+rVV10 has a magnetic state that is 5 meV an atom lower, which isn't used.", "method": "Plane-wave PAW DFT. rev-vdW-DF2 made the structures and vibrations, from starts that learned potentials proposed, and r²SCAN+rVV10, optB88-vdW and RPBE are single points on those structures. optB88-vdW is close kin to rev-vdW-DF2, so their agreement shows little, and RPBE has no dispersion, so it binds large fragments too weakly. A star marks what is adsorbed. Each fragment is alone in its cell on a clean face, where a film that grows is crowded and rough. Energies are electronic, with no zero-point energy unless they say so. The slab is Al48Ti36, with its lowest 48 atoms held, in a cell of 1.37 nm² by 25 Å, with a dipole correction. Its k-mesh is 2×2 shifted for structures and 3×3 for energies, which are extrapolated from a Gaussian smearing of 0.2 eV. Each energy had a search for lower electronic states. rev-vdW-DF2's also tested for a magnet, and the other methods have spin only where it found one. Free molecules and solids were relaxed in rev-vdW-DF2 too, in cells and meshes of their own, and each method has one cutoff for them and the slab. Atoms count as bonded within 1.22 times the sum of their covalent radii plus 0.1 Å, and hollows of different stacking aren't told apart. Wavenumbers are with the slab held still, so by the reduced mass the stretch of a bond to one of its atoms is too low, by up to about half where that atom is much the lighter.", "search": "The learned potential PET-MAD relaxed 40 starts, which were made by docking it at random sites. It then tried 16 changes to the lowest. Another learned potential relaxed 96 more starts. DFT relaxed 5 of the proposed structures.", "known_errors": ["Against 9 binding energies of H, O and small molecules on Ru, Rh and Ir, derived from measurements, the mean absolute error was 0.33 eV (29% of the mean size) in rev-vdW-DF2, 0.49 (43%) in r²SCAN+rVV10, 0.33 (29%) in optB88-vdW and 0.29 (25%) in RPBE. In rev-vdW-DF2, all of them were too strong. RPBE's error is mostly that of NH₃ and two alkanes, which it binds too weakly or not at all. In rev-vdW-DF2, 7 differences between them of over 0.2 eV (0.61 on average) were 25% off, and 100% had the right sign. So rev-vdW-DF2 missed our pass mark (0.2 eV and 25%, with differences under 50% off and 85% right in sign). Trends between faces are barely tested. No measured case had a halogen, a precursor or a large ligand, or was on Mo or a compound.", "A random 75 early fragments were searched again, about three times as hard and from another seed. In rev-vdW-DF2 that found a state over 0.1 eV lower (3% of a mean formation energy) in 6 of them, by at most 0.8 eV. The larger ones among them had had about 50 to 65 starts on PET-MAD, where later ones have 112."], "first_starts_that_became_something_else_on_PET-MAD": {"HCHO* + H*": 1}, "formation_energy_eV": {"reaction": "CH4(g) + H2O(g) → CH3O* + 1.5 H2(g)", "rev-vdW-DF2": -0.22, "r²SCAN+rVV10": -0.15, "optB88-vdW": -0.35, "RPBE": 0.47, "range": "0.82 eV, 276% of their mean size (0.20 eV without RPBE)", "signs": "differ, but only by RPBE's"}, "in_rev-vdW-DF2": {"bonded": "O to 2 Al", "bonds_to_the_slab_Å": {"O5–Al(s)": [1.89, 1.89]}, "own_bonds_Å": {"C1–H2": 1.1, "C1–H3": 1.1, "C1–H4": 1.1, "C1–O5": 1.45}, "bader_charge_e": -0.97, "bader_charges_e": {"C1": 0.44, "H2": 0.02, "H3": 0.02, "H4": 0.03, "O5": -1.48}, "work_function_eV": {"clean": 4.29, "with_it": 3.94}, "largest_move_of_a_slab_atom_Å": 0.1, "wavenumbers_cm-1": "67 75 139 168 297 395 958 1119 1152 1412 1437 1437 2929 3008 3016", "poses_and_their_eV_above_it_on_the_structures_mesh": [["O to 2 Al", 0.0], ["O to 1 Al and 2 Ti", 0.13]], "structure_Å": "C1 0.00 0.00 2.46; H2 0.62 -0.91 2.54; H3 0.65 0.88 2.52; H4 -0.74 0.02 3.28; O5 -0.70 0.00 1.19; Al(s) -0.94 -1.47 0.03; Al(s) -0.94 1.47 0.03"}, "run_times": ["a search for a fragment's poses with the learned potential PET-MAD (89 atoms): 167 s on 16 vCPUs (AMD EPYC).", "relaxations with a learned potential, and not DFT (89 atoms): 7 s on one shared H100.", "rev-vdW-DF2 relaxation of a slab, 6 runs (84 to 89 atoms): 24 to 164 s each on 16 vCPUs (AMD EPYC, Intel Xeon).", "rev-vdW-DF2 single point on a slab, with a search for lower electronic states, 3 runs (84 to 89 atoms): 22 to 768 s each on 16 vCPUs (AMD EPYC, Intel Xeon).", "r²SCAN+rVV10 single point on a slab, with a search for lower electronic states, 2 runs (84 to 89 atoms): 85 to 130 s each on 16 vCPUs (AMD EPYC).", "optB88-vdW single point on a slab, with a search for lower electronic states, 2 runs (84 to 89 atoms): 35 to 62 s each on 16 vCPUs (AMD EPYC).", "RPBE single point on a slab, with a search for lower electronic states, 2 runs (84 to 89 atoms): 26 to 41 s each on 16 vCPUs (AMD EPYC).", "rev-vdW-DF2 force constants of an adsorbate by finite differences in the DFT code (89 atoms): 1,313 s on 16 vCPUs (Intel Xeon)."]}